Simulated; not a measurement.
{"formula": "ScCoSn2", "space_group": "Cmcm", "property": "Mössbauer parameters", "of": {"nucleus": "119Sn"}, "method": {"name": "r²SCAN", "program": "dft", "known_error": "In our tests its isomer shifts missed 27 measured ones by 0.12 mm/s on average, and its splittings were typically a quarter off, and too large for tin(II)."}, "notes": ["The parameters are for atoms at rest. Velocities are for the γ ray of 23.87 keV. The splitting has the sign of eQVzz, for the excited level's tabulated quadrupole moment Q of −132 mb (Stone, IAEA, INDC(NDS)-0833, 2021).", "The hyperfine field rests on the calculated magnetic order, leaves out its orbital and dipolar parts, and isn't given as a value. At Sb in Pd₂MnSb it was 15% too large (Phys. Rev. C 13, OSTI 7362589).", "The isomer shift is against CaSnO₃ or SnO₂, from the density at the nucleus by a straight line that is fitted to the measured shifts of 27 sites. How well it ranks similar crystals hasn't been tested.", "Spin–orbit coupling is left out, which can move the gradients at and beside Sn. In our tests it moved some heavy elements' by next to nothing, and Bi's in Bi₂Se₃ by over half.", "The gradients are those of the magnetic state, whose order, uneven filling of the orbitals or slight distortion can give a site a gradient or an asymmetry that the structure's symmetry forbids.", "The remaining notes are on the crystal's structure and ground state.", "r²SCAN puts the magnetic metals Cr, Fe and Co too low in energy beside many of their compounds, so one that has been made can seem unstable, most of all where that element is among its competing phases. r²SCAN puts grey tin, the reference for Sn, about 0.1 eV per atom too far below white tin, the metal (against the real difference in Mehl et al., arXiv:2010.07168). So a metal's formation energy can be about 0.1 eV too high for each Sn atom, as our fit to measured intermetallics also finds, with a wide scatter. That changes its energy above the hull only where elemental Sn is a competing phase."], "caution": "The crystal's structure or ground state is in some doubt; see the notes after the results.", "values": {"sites": {"Sn": {"isomer_shift_mm_per_s": 1.73, "quadrupole_splitting_mm_per_s": -1.22, "Vzz_1e21_V_per_m2": 14.3, "asymmetry": 0.41, "Vzz_axis": "along b", "contact_hyperfine_field_T": null}}}, "structure": {"cell": {"a": 4.136, "b": 10.395, "c": 7.069}, "sites": [["Sc", "4c", 0, 0.0664, 0.25], ["Co", "4c", 0, 0.7968, 0.25], ["Sn", "8f", 0, 0.3593, 0.0414]], "relaxed_in": "r²SCAN", "starting_structure": "a calculated one from the Alexandria database"}, "ground_state": {"method": "r²SCAN", "program": "dft", "energy_above_hull_meV_per_atom": 65, "magnetic_order": "ferromagnetic", "kind_of_order_is_decided_in_this_method": false}, "notes_on_the_results": {"notes": ["At Sn the calculation gives a contact hyperfine field of +7.7 T, counted as positive along the crystal's net spin moment.", "By Löwdin's projections, Sn's valence shell holds 1.39 s and 2.99 p electrons, of which the p orbital along the axis of Vzz holds 0.89 electrons, and the two across it 1.05 each on average. These counts move charge from anions to cations, so they compare only between sites with like neighbours, and to about 0.03 electron. In our tests an imbalance of under 0.2 electron followed the gradient poorly. In a few test crystals an s electron was worth about +3.6 mm/s of shift, and a p electron −0.4.", "The remaining notes are on the crystal's structure and ground state.", "The magnetic order is undecided, since the lowest states are too close to rank with confidence. DFT often gives a metal weak moments that the real one lacks, so this one's may not be real."]}, "run_times": {"this_property": ["r²SCAN single point with electric field gradients, 2 runs (8 atoms, spin-polarised): 50 s (1,344 k-points) and 89 s (2,700 k-points) on 16 vCPUs (AMD EPYC).", "r²SCAN single point (8 atoms, 768 k-points, spin-polarised): 40 s on 16 vCPUs (AMD EPYC).", "Together these used 48 vCPU-minutes."]}}